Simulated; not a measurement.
{"formula": "Li2VBr2Cl2", "space_group": "Cmmm", "property": "refractive index and optical absorption", "method": {"name": "r²SCAN+U by independent particles, moved to HSE06's gap, without excitons, local fields, phonons or spin–orbit coupling", "program": "dft", "known_error": "We have no test on magnets, and in our tests on 54 other crystals with direct gaps over 1.2 eV, it missed the refractive index measured below the gap by 3% on average."}, "notes": ["In a magnet one shift for all transitions is crude, and those within an ion's own shell, which colour many such crystals, are missing.", "The onsets share the error of HSE06's gap. In our tests on 44 magnetic insulators of 3d metals, HSE06 missed the measured gap, mostly an edge of absorption, by 0.7 eV on average, and was usually too wide.", "The remaining notes are on the crystal's structure and ground state.", "In our tests on five chlorides and bromides, the gap in r²SCAN with a U was up to 1.5 eV too narrow.", "r²SCAN+U can choose the wrong magnetic order, or give one to a crystal that really has none."], "caution": "Some of these results are doubtful; see the notes after them.", "structure": {"cell": {"a": 7.399, "b": 10.869, "c": 3.703}, "sites": [["Li", "4e", 0.25, 0.25, 0], ["V", "2c", 0.5, 0, 0.5], ["Br", "4g", 0.2468, 0, 0], ["Cl", "4j", 0, 0.2688, 0.5]], "relaxed_in": "r²SCAN+U (U = 1 eV on V)", "starting_structure": "a calculated one, made by putting other elements into a structure from the Materials Project or the Crystallography Open Database and relaxing it with the learned potential PET-OMat"}, "values": {"refractive_index_at_long_wavelengths": 1.81, "electronic_permittivity": 3.27, "refractive_index_at_589_nm": 1.84, "refractive_index_at_589_nm_by_polarisation": {"along a": 1.84, "along b": 1.82, "along c": 1.86}, "birefringence_at_long_wavelengths": 0.034, "birefringence_at_589_nm": 0.04, "abbe_number": 40, "onset_of_direct_absorption_at_1_per_μm_eV": 4.34, "onset_above_band_gap_eV": 0.02, "onset_of_direct_absorption_at_10_per_μm_eV": 5.64, "direct_absorption_at_589_nm_per_μm": 0, "efficiency_of_an_ideal_solar_cell_0.5_μm_thick_by_direct_absorption_percent": 0.0}, "ground_state": {"method": "r²SCAN+U", "program": "dft", "energy_above_hull_meV_per_atom": 10, "magnetic_order": "antiferromagnetic"}, "notes_on_the_results": {"notes": ["Every transition is moved up by 1.03 eV, which makes the least direct gap 4.33 eV, as in HSE06. That is also its band gap, to within 0.02 eV.", "The transition across r²SCAN+U's least direct gap is weak: its Kane energy 2|p|²/m is 0.06 eV, as a mean over polarisations (0.17 along a, 0.00 along b and 0.00 along c). The first transition at that point whose mean Kane energy is 1 eV or more lies 3.01 eV higher.", "Some polarisation reaches 1 per μm at 4.33 eV, but from 4.82 to 5.37 eV none does, and only at 5.52 eV do they all. By axis, it is first reached at 4.33 eV along a, 5.52 eV along b and 4.53 eV along c. In between, the strongest absorption falls back to 0.00 per μm, at 5.03 eV.", "Up to 11 eV, the mean ε₂, smoothed by 0.1 eV, has peaks of 0.74 at 5.7 eV, 1.8 at 6.6 eV and 6.6 at 10.2 eV.", "A weaker band lies below the main absorption, and the onset at 1 per μm may be either's.", "The remaining notes are on the crystal's structure and ground state.", "The crystal's relaxation began in space group C2/m with 7 atoms in the primitive cell, and ended within 0.03 Å of the higher symmetry of space group Cmmm."]}, "run_times": {"this_property": ["HSE06 single point with band energies (14 atoms, 3×3×3 k-mesh, bands at 13 k-points, spin-polarised): 28 s on 16 vCPUs (Intel Xeon).", "r²SCAN+U single point with independent-particle optics (14 atoms, 128 k-points, 114 bands, k·p interpolation between the k-points, spin-polarised): 74 s on 16 vCPUs (Intel Xeon).", "r²SCAN+U single point with independent-particle optics (14 atoms, 128 k-points, 1 k-point for the optics, 37 empty bands, spin-polarised): 29 s on 16 vCPUs (Intel Xeon).", "Together these used 35 vCPU-minutes."]}}